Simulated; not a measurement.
{"material": "amorphous SiO₂/largely crystalline HfO₂ with an oxide layer of 75% Sr and 25% Al", "family": "dipole layers between amorphous silica and largely crystalline hafnia", "design": {"dopant": "Al", "codopant": "Sr", "share": 75}, "added_cations_1e14_per_cm2": {"Al": 1.81, "Sr": 5.44}, "method": "Learned potentials made this structure. NEP89 quenched the two films, and PET-MAD relaxed them, and then, with every mass set to 25 u, melted the middle of the stack at 5000 K, held it at 3200 K for 4.5 ps, cooled it to 1400 K in 9 ps and then to 100 K, and relaxed it. r²SCAN at 500 eV (PAW, Γ point, dipole correction) then relaxed it for up to 12 steps, towards 0.12 eV/Å. Atoms tagged 0 stayed where the potentials put them, and those tagged 2 moved as one body. The undoped stacks' and crystalline oxides' values were calculated beforehand in the DFT code, with the same PAW files. A threshold shift is the vacuum step of a blank, which is the same stack with a layer of HfO₂, less this stack's.", "check_against_measurements": "This method missed its check: for six elements, differences between mean shifts were 0.32 V off, where 0.25 was allowed and predicting no change gives 0.44. That supports a large change's direction, and not its size. The other quantities are unchecked. Measured with Al alone, in other stacks: +40 mV for each 10¹⁴/cm² (Suarez-Segovia et al., IEEE Electron Device Letters), and +0.12 V for 0.56 nm of its oxide (Zheng et al., IEEE Transactions on Electron Devices, 2022). Measured with Sr alone, in other stacks: the most negative of five caps of unknown dose (Kirsch et al., Applied Physics Letters, 2008), whose shifts were 0.25 to 0.6 V in size (Sivasubramani et al., VLSI Symposium 2007).", "limits": "There is no silicon channel, gate metal or fixed charge, and the layer was put at the interface by hand. The potentials have no explicit long-range electrostatics. PET-MAD's energies favour large dipoles more than r²SCAN's do, so it probably exaggerates differences between layers. The slab's free faces can set its gap. The melt's height is fixed by an assumed volume for each oxide, which the added thickness mostly repeats.", "note": "This is one small glass. Its step scatters from glass to glass by 0.6 to 1.2 V, depending on the layer, so only the mean of many is a prediction. A state's shares are as the DFT code divides it among the atoms, and another division would give other shares.", "zero_of_the_shifts": "The blank only adds HfO₂ to HfO₂, which should shift nothing, yet its vacuum step lies 0.26 ± 0.05 V from that of the stack with no layer, for an unknown cause. So the zero of these shifts is unsure by about that much, and those from the blank were mostly more negative than the measured ones.", "threshold_shift_of_all_cells_V": {"mean": -0.864, "standard_error": 0.083, "cells": 128, "mean_from_the_stack_with_no_layer": -0.599}, "r2SCAN": {"vacuum_step_hafnia_less_silica_eV": -0.886, "slab_gap_eV": 4.191, "highest_filled_state_shares": {"O": 0.94, "Si": 0.02, "Hf": 0.01, "Sr": 0.02, "Al": 0.0}, "lowest_empty_state_shares": {"O": 0.42, "Si": 0.0, "Hf": 0.55, "Sr": 0.02, "Al": 0.0}, "threshold_shift_V": -0.972, "largest_force_left_eV_per_angstrom": 0.165, "dopants": {"Al": {"effective_coordination_number": 4.25, "oxygen_bond_angstrom": 1.801, "share_of_its_oxygens_on_Si": 0.5, "share_of_its_oxygens_on_Hf": 0.5}, "Sr": {"effective_coordination_number": 5.09, "oxygen_bond_angstrom": 2.508, "share_of_its_oxygens_on_Si": 0.43, "share_of_its_oxygens_on_Hf": 0.64}}, "Si_O_Si_bridges": 42, "oxygens_on_one_Si": 12, "O_O_bonds": 0}, "structure_from_the_learned_potentials": {"cell_angstrom": [10.5, 10.5, 29.0], "elements": "O O Si O Si O O O O O Si Si O O O O O O O Si O O Si O O O O O Si O O O O Si O Si O Si O O Si O O O Si O O O Si O Si Si Si Si Si O O O O O O O O O Si Si Si Si O Si O Si Hf O O O Hf Hf O O O O O O Hf Hf O O O O O O O O O O O O O O O Hf Hf O O Hf Hf O O Hf Hf O O O Hf O O Hf Hf Hf O Hf O O O O O Hf O O Hf Hf O Hf O O O O Hf Hf O O Hf Hf O O O O O Sr Sr O Sr O Sr O Sr O Al Al Sr", "tags": "00010011011110000011101100110101000001010110010010111111110011111000000011221221212122212111122122222211211112222122112211212112221121111212111211111111111111111", "positions_angstrom": [[3.497, 2.172, 6.256], [4.709, 10.22, 8.583], [0.591, 2.062, 8.618], [7.372, 2.52, 9.27], [2.102, 1.363, 6.266], [1.678, 7.81, 5.158], [0.852, 2.246, 10.227], [2.103, 1.446, 12.55], [9.574, 1.588, 8.274], [8.754, 0.523, 10.464], [6.8, 3.964, 9.767], [9.135, 7.234, 11.99], [5.381, 3.875, 10.628], [1.025, 2.388, 5.6], [9.637, 4.157, 6.349], [4.038, 8.484, 5.81], [7.383, 0.137, 8.225], [5.687, 0.768, 6.416], [5.211, 7.692, 10.52], [4.22, 4.731, 11.437], [9.654, 6.529, 10.573], [10.448, 8.305, 8.891], [4.513, 1.023, 9.546], [7.469, 7.115, 11.924], [1.365, 6.654, 7.538], [8.922, 6.267, 7.969], [7.777, 8.029, 9.51], [2.411, 7.896, 9.798], [2.509, 8.99, 5.916], [9.379, 2.461, 18.652], [2.26, 10.498, 5.391], [3.022, 0.912, 10.101], [4.19, 7.248, 8.187], [8.236, 1.189, 9.093], [9.948, 6.637, 5.623], [6.011, 10.142, 7.557], [7.526, 5.428, 5.929], [3.863, 7.138, 9.745], [5.747, 3.474, 6.331], [4.766, 10.097, 13.104], [4.978, 2.168, 6.87], [9.821, 6.536, 13.227], [7.861, 4.451, 10.851], [4.911, 2.234, 8.513], [9.001, 5.64, 6.478], [6.76, 9.51, 11.547], [5.216, 6.1, 6.291], [1.629, 1.094, 7.814], [2.316, 2.885, 13.312], [0.963, 3.523, 7.978], [6.768, 8.108, 10.776], [9.201, 7.289, 9.176], [5.874, 0.25, 12.185], [1.754, 1.073, 11.046], [9.731, 10.337, 11.576], [3.509, 5.66, 10.296], [3.185, 3.682, 12.14], [3.001, 2.579, 14.764], [6.573, 4.87, 8.384], [2.074, 9.091, 7.469], [8.981, 3.966, 16.495], [5.458, 1.074, 10.837], [0.763, 10.316, 10.999], [6.763, 1.321, 13.078], [9.966, 3.768, 17.81], [6.244, 4.941, 6.776], [4.938, 7.596, 6.818], [1.471, 7.997, 8.464], [6.199, 8.6, 7.091], [1.042, 6.544, 5.94], [1.518, 5.007, 5.656], [0.704, 3.779, 6.375], [9.58, 6.808, 19.501], [6.372, 9.984, 17.824], [6.333, 6.6, 22.027], [9.833, 4.077, 21.837], [6.285, 6.274, 19.411], [8.083, 5.484, 22.319], [8.079, 9.364, 23.773], [2.686, 9.046, 18.501], [6.333, 4.075, 21.835], [8.29, 7.322, 15.504], [2.833, 6.599, 22.028], [4.677, 0.197, 20.11], [4.582, 5.485, 22.319], [1.081, 0.237, 22.305], [8.086, 6.925, 23.839], [7.985, 0.377, 20.145], [9.832, 1.356, 22.019], [4.917, 7.912, 19.647], [7.941, 5.511, 20.284], [0.697, 8.095, 19.607], [0.301, 2.086, 15.544], [4.58, 9.365, 23.777], [4.583, 6.924, 23.842], [8.727, 3.04, 13.928], [6.33, 9.328, 21.823], [4.581, 4.111, 23.788], [9.833, 6.602, 22.017], [4.58, 1.669, 23.834], [9.833, 9.331, 21.821], [6.333, 8.074, 23.409], [7.413, 5.485, 16.539], [4.548, 5.264, 20.209], [2.833, 9.325, 21.823], [2.785, 4.494, 19.505], [1.906, 2.109, 16.561], [6.576, 7.089, 17.523], [6.498, 4.643, 18.155], [1.081, 5.485, 22.318], [9.833, 8.072, 23.404], [1.083, 4.111, 23.79], [1.082, 1.668, 23.836], [2.987, 6.243, 18.412], [2.833, 8.074, 23.41], [2.832, 1.352, 22.017], [9.686, 5.057, 18.683], [6.383, 9.45, 19.695], [9.832, 2.818, 23.417], [6.332, 2.818, 23.415], [5.817, 8.883, 15.508], [0.731, 8.948, 17.619], [8.081, 4.111, 23.791], [9.362, 9.799, 17.881], [2.831, 4.075, 21.834], [6.317, 5.234, 15.052], [3.127, 2.621, 19.002], [4.581, 0.236, 22.303], [1.078, 6.924, 23.839], [6.332, 1.352, 22.021], [9.851, 0.65, 19.264], [2.97, 0.615, 19.042], [8.082, 1.669, 23.837], [2.648, 7.533, 19.898], [1.149, 0.446, 20.192], [0.344, 5.158, 15.374], [1.319, 5.686, 20.255], [1.081, 9.364, 23.776], [10.281, 6.944, 15.313], [8.082, 0.238, 22.304], [1.062, 0.597, 17.755], [7.793, 7.916, 19.657], [7.548, 9.129, 16.43], [2.832, 2.818, 23.413], [4.887, 5.586, 12.578], [1.186, 8.317, 15.795], [3.494, 0.818, 17.06], [0.882, 3.61, 13.388], [9.981, 7.279, 17.484], [10.143, 4.175, 11.451], [5.693, 7.5, 13.648], [7.917, 0.232, 15.324], [6.692, 3.961, 13.035], [9.598, 0.615, 12.938], [5.115, 0.719, 15.231], [1.11, 3.624, 17.711], [4.312, 7.973, 17.078], [9.429, 8.783, 11.821], [10.168, 3.572, 14.837], [8.383, 1.278, 13.968], [7.11, 2.945, 19.775]]}, "structure_after_r2SCAN": {"cell_angstrom": [10.5, 10.5, 29.0], "elements": "O O Si O Si O O O O O Si Si O O O O O O O Si O O Si O O O O O Si O O O O Si O Si O Si O O Si O O O Si O O O Si O Si Si Si Si Si O O O O O O O O O Si Si Si Si O Si O Si Hf O O O Hf Hf O O O O O O Hf Hf O O O O O O O O O O O O O O O Hf Hf O O Hf Hf O O Hf Hf O O O Hf O O Hf Hf Hf O Hf O O O O O Hf O O Hf Hf O Hf O O O O Hf Hf O O Hf Hf O O O O O Sr Sr O Sr O Sr O Sr O Al Al Sr", "tags": "00010011011110000011101100110101000001010110010010111111110011111000000011221221212122212111122122222211211112222122112211212112221121111212111211111111111111111", "positions_angstrom": [[3.497, 2.172, 6.256], [4.709, 10.22, 8.583], [0.591, 2.062, 8.618], [7.392, 2.535, 9.247], [2.102, 1.363, 6.266], [1.678, 7.81, 5.158], [0.86, 2.27, 10.219], [1.991, 1.608, 12.59], [9.574, 1.588, 8.274], [8.77, 0.535, 10.468], [6.798, 3.964, 9.758], [9.176, 7.245, 11.932], [5.371, 3.86, 10.597], [1.025, 2.388, 5.6], [9.637, 4.157, 6.349], [4.038, 8.484, 5.81], [7.383, 0.137, 8.225], [5.687, 0.768, 6.416], [5.219, 7.722, 10.499], [4.262, 4.766, 11.429], [9.674, 6.492, 10.54], [10.448, 8.305, 8.891], [4.554, 1.028, 9.557], [7.52, 7.098, 11.903], [1.365, 6.654, 7.538], [8.922, 6.267, 7.969], [7.776, 8.04, 9.532], [2.412, 7.907, 9.795], [2.509, 8.99, 5.916], [9.215, 2.737, 18.769], [2.26, 10.498, 5.391], [3.092, 1.004, 10.196], [4.19, 7.248, 8.187], [8.236, 1.189, 9.093], [9.948, 6.637, 5.623], [6.011, 10.142, 7.557], [7.526, 5.428, 5.929], [3.871, 7.162, 9.748], [5.747, 3.474, 6.331], [4.628, 10.381, 13.044], [4.978, 2.168, 6.87], [9.866, 6.608, 13.194], [7.845, 4.45, 10.854], [4.911, 2.234, 8.513], [9.001, 5.64, 6.478], [6.73, 9.46, 11.678], [5.216, 6.1, 6.291], [1.629, 1.094, 7.814], [2.319, 3.03, 13.355], [0.963, 3.523, 7.978], [6.765, 8.109, 10.814], [9.195, 7.294, 9.172], [5.877, 0.286, 12.185], [1.778, 1.149, 11.086], [9.785, 10.338, 11.542], [3.528, 5.685, 10.302], [3.235, 3.745, 12.172], [3.038, 2.743, 14.793], [6.573, 4.87, 8.384], [2.074, 9.091, 7.469], [8.831, 3.738, 16.387], [5.606, 1.048, 10.76], [0.827, 10.357, 10.993], [6.833, 1.306, 13.062], [9.767, 3.895, 17.731], [6.244, 4.941, 6.776], [4.938, 7.596, 6.818], [1.471, 7.997, 8.464], [6.199, 8.6, 7.091], [1.042, 6.544, 5.94], [1.518, 5.007, 5.656], [0.704, 3.779, 6.375], [9.372, 6.974, 19.35], [6.244, 10.091, 17.704], [6.145, 6.714, 21.894], [9.645, 4.191, 21.705], [6.102, 6.356, 19.296], [7.895, 5.598, 22.187], [7.89, 9.478, 23.64], [2.55, 9.209, 18.454], [6.145, 4.189, 21.703], [8.135, 7.379, 15.329], [2.644, 6.713, 21.896], [4.55, 0.371, 19.991], [4.394, 5.599, 22.186], [0.893, 0.351, 22.172], [7.898, 7.039, 23.707], [7.788, 0.524, 20.036], [9.644, 1.47, 21.886], [4.752, 8.037, 19.5], [7.811, 5.657, 20.139], [0.553, 8.174, 19.449], [0.374, 2.218, 15.504], [4.392, 9.479, 23.644], [4.394, 7.038, 23.71], [8.821, 3.032, 13.765], [6.142, 9.442, 21.691], [4.392, 4.225, 23.656], [9.644, 6.716, 21.885], [4.392, 1.783, 23.701], [9.645, 9.445, 21.689], [6.145, 8.188, 23.277], [7.422, 5.449, 16.578], [4.308, 5.425, 20.065], [2.644, 9.439, 21.69], [2.526, 4.631, 19.313], [1.925, 2.289, 16.589], [6.449, 7.104, 17.415], [6.325, 4.673, 18.089], [0.893, 5.599, 22.185], [9.645, 8.187, 23.272], [0.895, 4.225, 23.657], [0.894, 1.782, 23.703], [2.776, 6.382, 18.255], [2.644, 8.188, 23.277], [2.643, 1.466, 21.885], [9.271, 5.362, 18.173], [6.219, 9.575, 19.573], [9.644, 2.932, 23.284], [6.144, 2.932, 23.283], [5.814, 8.984, 15.423], [0.577, 9.182, 17.56], [7.893, 4.225, 23.659], [9.217, 10.091, 17.842], [2.642, 4.189, 21.701], [6.432, 5.094, 15.026], [2.968, 2.762, 18.738], [4.392, 0.35, 22.171], [0.889, 7.038, 23.707], [6.144, 1.466, 21.888], [9.684, 0.881, 19.244], [2.812, 0.733, 18.99], [7.894, 1.783, 23.705], [2.525, 7.648, 19.769], [0.988, 0.563, 20.101], [0.019, 5.296, 15.468], [1.05, 5.743, 20.094], [0.893, 9.478, 23.643], [10.144, 7.112, 15.255], [7.894, 0.352, 22.171], [0.949, 0.802, 17.72], [7.616, 8.065, 19.52], [7.535, 9.178, 16.412], [2.644, 2.932, 23.281], [5.001, 5.609, 12.532], [1.097, 8.429, 15.805], [3.384, 0.857, 17.0], [0.94, 3.854, 13.475], [9.635, 7.679, 17.357], [10.104, 4.127, 11.522], [5.996, 7.277, 13.843], [7.999, 0.234, 15.292], [6.677, 3.844, 12.995], [9.656, 0.554, 12.934], [5.076, 0.795, 15.202], [0.917, 3.822, 17.744], [4.174, 8.208, 16.948], [9.472, 8.781, 11.7], [10.115, 3.644, 14.834], [8.447, 1.268, 13.93], [6.759, 2.919, 19.668]]}, "run_times": ["melt and quench of 2 cells with the learned potential PET-MAD, 64 runs (161 atoms): 2,512 to 5,317 s each on 4 vCPUs (AMD EPYC, Intel Xeon).", "r²SCAN relaxation, 128 runs (161 atoms): 124 to 1,238 s each on 16 vCPUs (AMD EPYC, Intel Xeon).", "HSE06 single point, 4 runs (161 atoms): 548 to 778 s each on 16 vCPUs (AMD EPYC, Intel Xeon)."]}